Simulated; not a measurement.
{"formula": "MgCoP2O7", "space_group": "P-1", "property": "refractive index and optical absorption", "method": {"name": "r²SCAN+U by independent particles, moved to HSE06's gap, without excitons, local fields, phonons or spin–orbit coupling", "program": "dft", "known_error": "We have no test on magnets, and in our tests on 54 other crystals with direct gaps over 1.2 eV, it missed the refractive index measured below the gap by 3% on average."}, "notes": ["In a magnet one shift for all transitions is crude, and those within an ion's own shell, which colour many such crystals, are missing.", "The onsets share the error of HSE06's gap. In our tests on 44 magnetic insulators of 3d metals, HSE06 missed the measured gap, mostly an edge of absorption, by 0.7 eV on average, and was usually too wide.", "The remaining notes are on the crystal's structure and ground state.", "In our tests on oxides, the gap in r²SCAN with a U missed measured ones by 0.5 eV on average, and was about as often too wide as too narrow.", "r²SCAN+U can choose the wrong magnetic order, or give one to a crystal that really has none."], "structure": {"cell": {"a": 5.444, "b": 6.373, "c": 7.322, "alpha": 82.21, "beta": 86.87, "gamma": 71.97}, "sites": [["Mg", "2i", 0.1681, 0.3426, 0.3503], ["Co", "2i", 0.2476, 0.8365, 0.8041], ["P", "2i", 0.2696, 0.8043, 0.3856], ["P", "2i", 0.3064, 0.3139, 0.9077], ["O", "2i", 0.1107, 0.0448, 0.3291], ["O", "2i", 0.107, 0.6483, 0.4292], ["O", "2i", 0.1421, 0.5463, 0.8286], ["O", "2i", 0.1895, 0.1334, 0.889], ["O", "2i", 0.391, 0.3114, 0.1043], ["O", "2i", 0.4267, 0.727, 0.2051], ["O", "2i", 0.4526, 0.7835, 0.5427]], "relaxed_in": "r²SCAN+U (U = 2.3 eV on Co)", "starting_structure": "a calculated one from the Alexandria database"}, "values": {"refractive_index_at_long_wavelengths": 1.66, "electronic_permittivity": 2.76, "refractive_index_at_589_nm": 1.68, "refractive_index_at_589_nm_by_polarisation": {"at 35° from c": 1.65, "at 54° from a": 1.68, "at 31° from b": 1.69}, "birefringence_at_long_wavelengths": 0.033, "birefringence_at_589_nm": 0.035, "abbe_number": 69, "onset_of_direct_absorption_at_1_per_μm_eV": 4.98, "onset_above_band_gap_eV": 0.03, "onset_of_direct_absorption_at_10_per_μm_eV": 7.2, "direct_absorption_at_589_nm_per_μm": 0, "efficiency_of_an_ideal_solar_cell_0.5_μm_thick_by_direct_absorption_percent": 0.0}, "ground_state": {"method": "r²SCAN+U", "program": "dft", "energy_above_hull_meV_per_atom": 1, "magnetic_order": "antiferromagnetic"}, "notes_on_the_results": {"notes": ["Every transition is moved up by 1.19 eV, which makes the least direct gap 4.95 eV, as in HSE06. That is also its band gap, to within 0.02 eV.", "The transition across r²SCAN+U's least direct gap is forbidden or nearly so: its Kane energy 2|p|²/m is under 0.01 eV. No transition at that point up to 3.0 eV higher has a mean Kane energy of 1 eV.", "Some polarisation reaches 1 per μm at 4.95 eV, and at 5.81 eV all of them do, a spread of 0.85 eV. The first polarisation lies at 41° from c and the last at 38° from c, 78° apart. In between, the strongest absorption falls back to 0.39 per μm, at 5.31 eV.", "Up to 12 eV, the mean ε₂, smoothed by 0.1 eV, has a peak of 0.56 at 7.3 eV."]}, "run_times": {"this_property": ["HSE06 single point with band energies (44 atoms, 12 k-points, bands at 8 k-points, spin-polarised): 92 s on 16 vCPUs (AMD EPYC).", "r²SCAN+U single point with independent-particle optics (44 atoms, 90 k-points, 290 bands, k·p interpolation between the k-points, spin-polarised): 3.4 min on 16 vCPUs (AMD EPYC).", "r²SCAN+U single point with independent-particle optics (44 atoms, 90 k-points, 1 k-point for the optics, 89 empty bands, spin-polarised): 2.6 min on 16 vCPUs (AMD EPYC).", "Together these used 2.0 vCPU-hours."]}}